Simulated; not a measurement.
{"formula": "Sc2In", "space_group": "P6_3/mmc", "property": "orbital make-up of the electronic states", "method": {"name": "r²SCAN, with Löwdin's projections of the states", "program": "our DFT code", "known_error": "In our tests on 61 crystals, our DFT code and VASP agreed within 0.05 eV on a centre and 1 point on a share nine times in ten, but another choice of orbitals often changes a share by 10 to 60% of itself, and typically moves a centre by 0.1 eV, or by 0.3 for an early metal's d and 0.7 for a metal's p."}, "notes": ["Our DFT code projects the states on free atoms' orbitals, made orthogonal by Löwdin's method, and our own script averages over energy, so counts and shares are approximate.", "A shell's centre is the mean energy of the middle 80% of its filled states, over all its element's atoms, and its marks are the means around their 10% and 90% points. Its count includes its share of the bonds, so a formally empty shell has one too.", "Energies are from the Fermi level, and states are counted down to −17 eV. A shell may have gaps between its marks, so its centre is a mean and needn't be a level. Weight in a distant band can pull a mark far out, and the centre too.", "Densities of states are of both spins, and are converged to about 5%, except beside narrow peaks and in dips. Those at the Fermi level are averaged over about 0.1 eV, so beside a steep edge they take in its tail.", "The rest of the states lies in shells that aren't named, such as most elements' outer s, or in no orbital, as between the atoms. Most metals' empty p shells aren't projected on, so their neighbours' counts and shares take in part of that weight.", "The d shell of Sc is wide enough to take in part of the neighbours' states, so its weight in the filled states and at the Fermi level can be too high.", "These states are calculated without spin–orbit coupling, which would split In 5p.", "The remaining notes are on the crystal's structure and ground state.", "r²SCAN can give a metal moments that are too large, or that the real one lacks, and can choose the wrong order."], "values": {"filled_shells": {"Sc 3d": {"electrons_per_atom": 1.8, "centre_eV": -1.21, "lower_mark_eV": -3.9, "upper_mark_eV": -0.2}, "In 5s": {"electrons_per_atom": 1.2, "centre_eV": -5.87, "lower_mark_eV": -6.9, "upper_mark_eV": -3.8}, "In 5p": {"electrons_per_atom": 2.9, "centre_eV": -1.87, "lower_mark_eV": -3.8, "upper_mark_eV": -0.7}}, "states_at_the_fermi_level_per_eV_per_atom": 0.88, "mean_states_per_eV_per_atom_in_ranges_from_the_fermi_level": {"−1.5 to 0 eV": 0.85, "−0.3 to 0 eV": 0.77, "0 to 0.3 eV": 0.77, "0 to 1.5 eV": 0.97}, "shares_at_the_fermi_level_percent": {"Sc 3d": 89, "In 5p": 5, "the rest": 6}, "states_at_the_fermi_level_per_eV_per_atom_of_its_element": {"Sc 3d": 1.17, "In 5s": 0.004, "In 5p": 0.13}}, "structure": {"cell": {"a": 5.034, "c": 6.296}, "sites": [["Sc", "2a", 0, 0, 0], ["Sc", "2c", "1/3", "2/3", 0.25], ["In", "2d", "1/3", "2/3", 0.75]], "relaxed_in": "r²SCAN", "starting_structure": "a calculated one from the Materials Project"}, "ground_state": {"method": "r²SCAN", "program": "our DFT code", "energy_above_hull_meV_per_atom": 0, "magnetic_order": "ferromagnetic"}, "notes_on_the_results": {"notes": ["Within 1.5 eV of the Fermi level the density of states, per eV and atom and averaged over about 0.1 eV, is highest (1.35) at +1.00 eV. Within 1.5 eV of the Fermi level it is lowest (0.52) at −0.35 eV."]}, "run_times": {"this_property": ["Our DFT code, r²SCAN single point with density of states (6 atoms, 384 k-points, 2,475-point k-mesh for the density of states, spin-polarised): 12 s on 16 vCPUs (AMD EPYC)."]}}